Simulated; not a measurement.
{"material": "bilayer GaSe", "family": "van der Waals bilayers", "design": {"layer": "GaSe"}, "joint": "bilayer GaSe", "method": "Two layers in vacuum, at 0 K, with their atoms and lattice relaxed in r²SCAN+rVV10 (PAW, 500 eV, and 700 eV for the lattice). They are also pressed up to 1.2 Å closer and relaxed again, and the lower minimum is kept. Stiffnesses are those between the layers' centres of mass, with each plane of atoms free to move as a whole, and that for shear is the mean of two directions. The parted layers keep the joint's lattice. Where a crystal has two unlike gaps that alternate, only one is calculated. Band gaps are found on a k-mesh, where any spin–orbit shift is r²SCAN's, and any shift to HSE06 is interpolated from a mesh that may be coarser. Energies and forces have no spin–orbit coupling or dipole correction. No other stacking, magnetic order or charge-density wave is sought.", "check_against_measurements": {"summary": "Against the shear modes of few-layer graphene, hBN and 18 stacks of chalcogenides, measured by Raman scattering or pump and probe, the mean shear stiffness was 38% off in a change between two of them, and it met the check's bar only without Bi₂Te₃ (Zhao et al., 2014), which had been set aside beforehand. It was too low in every case, and by 26 to 62% in the tellurides, among them MnBi₂Te₄ (Bartram et al., 2022), the only magnet or ternary, and one crystal's softer direction was threefold off (Froehlicher et al., 2017). Against breathing modes the normal stiffness was too low in 17 of 20 crystals, and most of its error is from Bi₂Te₃ and MnBi₂Te₄, whose measurements others contradict. The gap was 0.15 Å wider on average than 26 bulk crystals' (Crystallography Open Database), or 0.08 Å without the four whose outermost atoms are pnictogens. The work of separation missed its bar, and at 0.19 J/m² off in a change did no better than predicting none.", "properties": {"shear stiffness": {"bar": "met", "least_change_taken_as_resolved": "40%"}, "normal stiffness": {"bar": "missed, with an error in a change of 76% on all 20 crystals, against a bar of 28%, and 104% for predicting no change", "least_change_taken_as_resolved": "80%"}, "gap between the layers": {"bar": "missed, with an error in a change of 0.33 Å, against a bar of 0.15, and 0.64 for predicting no change", "least_change_taken_as_resolved": "0.35 Å"}}, "failed": {"work of separation": "an error in a change of 0.19 J/m², against a bar of 0.10 and 0.19 for predicting no change"}}, "start": "The layers began as they lie in a measured crystal (the Crystallography Open Database's entry 2105478; Cenzual et al., Acta Crystallographica B, 1991). Their gap began at 3.18 Å. Once relaxed, they were pressed 1.2 Å closer and relaxed again, which led to the same energy, within 0.002 J/m².", "spins": "The calculation has no spin polarisation.", "k_mesh": [17, 17], "values": {"normal_stiffness_GPa_per_nm": 40.5, "breathing_mode_per_cm": 23.7, "breathing_mode_share_of_rigid_motion": 1.0, "shear_stiffness_GPa_per_nm": 11.8, "shear_modes_per_cm": [12.8, 12.8], "gap_between_outermost_nuclei_angstrom": 3.3, "nearest_atoms": "Se–Se", "nearest_distance_angstrom": 3.95, "work_of_separation_J_per_m2": 0.238, "rigid_pull_angstrom_and_J_per_m2": [[-0.3615, 0.0398], [-0.1815, 0.0084], [-0.0015, 0.0], [0.1785, 0.0057], [0.3585, 0.0195], [0.5385, 0.0372], [0.7185, 0.0562], [0.8985, 0.0751], [1.0785, 0.0928]], "one_layer_as_it_lies_in_the_joint": {"method": "HSE06 plus r²SCAN's spin–orbit shift", "band_gap_eV": 3.0}, "bilayer": {"method": "HSE06 plus r²SCAN's spin–orbit shift", "band_gap_eV": 2.49}}, "structure_before_relaxing": {"lattice_angstrom": [[3.743, 0.0, 0.0], [-1.8715, 3.2415, 0.0], [0.0, 0.0, 27.0]], "symbols": ["Ga", "Ga", "Se", "Se", "Ga", "Se", "Ga", "Se"], "positions_angstrom": [[0.0, 0.0, 10.714], [0.0, 0.0, 8.326], [1.871, 1.081, 11.908], [1.871, 1.081, 7.132], [0.0, 2.161, 16.286], [0.0, 0.0, 15.092], [0.0, 2.161, 18.674], [0.0, 0.0, 19.868]], "layer": [0, 0, 0, 0, 1, 1, 1, 1]}, "structure": {"lattice_angstrom": [[3.7523, 0.0, 0.0], [-1.8762, 3.2496, 0.0], [0.0, 0.0, 27.0]], "symbols": ["Ga", "Ga", "Se", "Se", "Ga", "Se", "Ga", "Se"], "positions_angstrom": [[0.0, 0.0, 10.692], [0.0, 0.0, 8.26], [1.876, 1.083, 11.851], [1.876, 1.083, 7.101], [0.0, 2.166, 16.31], [0.0, 0.0, 15.151], [0.0, 2.166, 18.741], [0.0, 0.0, 19.9]], "layer": [0, 0, 0, 0, 1, 1, 1, 1]}, "run_times": ["r²SCAN+rVV10 relaxation of the lattice in the DFT code, 2 runs (8 atoms): 66 to 94 s each on 16 vCPUs (AMD EPYC, Intel Xeon).", "r²SCAN+rVV10 relaxation (8 atoms): 6 s on 16 vCPUs (AMD EPYC).", "r²SCAN+rVV10 relaxation, 2 runs (4 atoms): 11 s each on 4 vCPUs (AMD EPYC).", "r²SCAN+rVV10 single points, 6 runs (8 atoms): 49 to 472 s each on 16 vCPUs (AMD EPYC, Intel Xeon).", "r²SCAN+rVV10 band edges, 4 runs (4 to 8 atoms): 4 to 9 s each on 16 vCPUs (AMD EPYC, Intel Xeon).", "r²SCAN spin–orbit band edges, 2 runs (4 to 8 atoms): 26 to 101 s each on 16 vCPUs (Intel Xeon).", "HSE06 band edges, 2 runs (4 to 8 atoms): 10 to 45 s each on 16 vCPUs (AMD EPYC, Intel Xeon)."]}